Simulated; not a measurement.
{"material": "rutile TiO₂ with 4 interstitial H and 1 Ti vacancy in 8 formula units, in the lowest arrangement found, stress-free", "wanted": "its energy against competing phases", "series": ["rutile TiO₂ with n times 4 interstitial H and 1 Ti vacancy, in the lowest arrangement found, stress-free: the share changes"], "method": "Plane-wave PAW DFT in VASP 6.6.1 (a patched build, r10), at 0 K and without spin, in a neutral periodic cell, Ti₇H₄O₁₆. It has a cutoff of 600 eV, mostly the GW potentials, a correction for Pulay stress, and 16 k-points, moved a quarter of a step off Γ. The learned potential PET-MAD relaxed a sample of 640 distinct arrangements of the added and missing atoms. It then searched for distortions from 222 shaken starts, and PBEsol relaxed its lowest 7 minima and went on from the lowest. The arrangements had two searches, of which the second and longer favoured symmetric ones, and replaced the first only if PBEsol put it 3 meV per formula unit lower. Each functional relaxed the atoms and the lattice itself, and went on downhill wherever a vibration at Γ was unstable, alone or with a strain, whose stiffness was taken from the learned potential. So only distortions with this cell's period were tried. Each other phase has its own search and relaxations, in a cell and on a k-mesh of its own. HSE06's energies are for the r²SCAN+rVV10 structures, as PBEsol's on a fine k-mesh plus the hybrid's change from it on a coarse one.", "definitions": "A formula unit is that of the undoped host, TiO₂, with its share of any added or missing atoms. Energies have no zero-point or thermal part, and no surfaces. A cell's framework is the bonds of the cations on Ti's sites, up to 1.3 times each one's mean length. The cell counts as its phase while it keeps most of the ideal framework's bonds, gains few others, and keeps roughly its shape, so it may be tilted, distorted, or rebuilt around a dopant. Coordinations are Hoppe's effective ones.", "known_errors": ["Against measurements, where the first method is judged by marks that were set beforehand.", "The enthalpy from undoped rutile to anatase, brookite and α-PbO₂-type TiO₂, in r²SCAN+rVV10, PBEsol, the LDA and HSE06: 3 changes are off by 169%, 287%, 240% and 305% of their mean size (mark 50%); the sign is right in 0, 0, 0 and 0 of 3 (mark 100%). That misses.", "Every method here puts undoped anatase, brookite and α-PbO₂-type TiO₂ below rutile, though all three are measured to lie above it.", "In four cases, finer k-meshes moved these energies by up to 1.5 meV per formula unit (6% of that difference), and HSE06's by up to 4 meV (1% of that one).", "A doped cell is one arrangement, and not an average over them. So the arrangement, and the cell's shape, can decide the sign of a change, and of a trend with the share.", "The learned potential slightly favours polar forms. Of the first 135 cells that were searched again from another seed, two ended lower, by 1 and 4 meV per formula unit. "], "the anatase phase's energy over the rutile one's, in meV per formula unit": {"r²SCAN+rVV10": 14.5, "PBEsol": -32.1, "LDA": -8.0, "HSE06": -61.2, "methods_agree_on_the_sign": "no"}, "changes": {"from": "rutile TiO₂, stress-free", "the anatase phase's energy over the rutile one's, in meV per formula unit": {"r²SCAN+rVV10": 18.8, "PBEsol": 30.7, "LDA": 26.6, "HSE06": 30.1, "methods_agree_on_the_sign": "yes"}}, "each_phase_in_r²SCAN+rVV10": {"rutile": {"space_group": "P1", "a_b_c_A": [4.618, 4.656, 2.949], "volume_per_formula_unit_A3": 31.7, "mean_bond_A_and_coordination": {"Ti": [1.936, 5.5], "H": [0.99, 1.0]}, "framework's_bonds": {"ideal": 42, "lost": 0, "new": 0}, "largest_shift_from_an_ideal_site_A": 0.93, "HSE06_gap_eV": 3.89}, "anatase": {"space_group": "P1", "a_b_c_A": [3.737, 3.818, 9.635], "volume_per_formula_unit_A3": 34.36, "mean_bond_A_and_coordination": {"Ti": [1.935, 5.6], "H": [0.983, 1.0]}, "framework's_bonds": {"ideal": 42, "lost": 0, "new": 0}, "largest_shift_from_an_ideal_site_A": 0.84, "HSE06_gap_eV": 3.71}}, "run_times": ["a search with the learned potential PET-MAD, 2 runs (27 atoms): 278 to 362 s each on 16 vCPUs (AMD EPYC, Intel Xeon).", "a search with the learned potential PET-MAD, 2 runs (27 atoms): 559 to 853 s each on 32 vCPUs (AMD EPYC, Intel Xeon).", "PBEsol relaxation in VASP, 15 runs (27 atoms): 153 to 447 s each on 16 vCPUs (AMD EPYC, Intel Xeon).", "PBEsol forces on displaced atoms in VASP, 24 runs (27 atoms): 621 to 1,394 s each on 16 vCPUs (AMD EPYC, Intel Xeon).", "r²SCAN+rVV10 relaxation in VASP, 2 runs (27 atoms): 963 to 1,294 s each on 16 vCPUs (AMD EPYC, Intel Xeon).", "PBEsol permittivity and Born charges by perturbation theory in VASP, 3 runs (27 atoms): 965 to 1,178 s each on 16 vCPUs (AMD EPYC, Intel Xeon).", "r²SCAN+rVV10 forces on displaced atoms in VASP, 15 runs (27 atoms): 558 to 1,249 s each on 16 vCPUs (AMD EPYC, Intel Xeon).", "r²SCAN+rVV10 relaxation under constant forces in VASP, 2 runs (27 atoms): 1,314 to 1,327 s each on 16 vCPUs (AMD EPYC, Intel Xeon).", "r²SCAN+rVV10 levels on a fine mesh in VASP (27 atoms): 589 s on 16 vCPUs (AMD EPYC).", "PBEsol relaxation under constant forces in VASP, 2 runs (27 atoms): 345 to 497 s each on 16 vCPUs (AMD EPYC).", "PBEsol levels on a fine mesh in VASP, 3 runs (27 atoms): 205 to 369 s each on 16 vCPUs (AMD EPYC, Intel Xeon).", "LDA relaxation in VASP, 2 runs (27 atoms): 144 to 306 s each on 16 vCPUs (Intel Xeon).", "LDA forces on displaced atoms in VASP, 9 runs (27 atoms): 177 to 1,039 s each on 16 vCPUs (AMD EPYC, Intel Xeon).", "LDA permittivity and Born charges by perturbation theory in VASP (27 atoms): 821 s on 16 vCPUs (AMD EPYC).", "LDA relaxation under constant forces in VASP, 2 runs (27 atoms): 345 to 450 s each on 16 vCPUs (AMD EPYC).", "LDA levels on a fine mesh in VASP (27 atoms): 159 s on 16 vCPUs (Intel Xeon).", "HSE06 single point in VASP, 2 runs (27 atoms): 440 to 575 s each on 32 vCPUs (AMD EPYC, Intel Xeon).", "dielectric-dependent hybrid single point in VASP (27 atoms): 684 s on 32 vCPUs (AMD EPYC)."]}